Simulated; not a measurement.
{"formula": "Hf3NiIr2Zn2Al", "space_group": "Amm2", "property": "optical response and colour of a metal", "method": {"name": "r²SCAN", "program": "dft", "known_error": "In our tests on 21 metals, its reflectance near 633 nm missed the measured one by 4 percentage points in the median, but by 19 to 28 in copper, TiN and AuAl₂, and in an earlier test by 38 in VN."}, "notes": ["The spectrum is that of independent particles, without local fields or spin–orbit coupling. The free electrons' damping isn't calculated, but taken as 0.1 eV. The transitions between bands are smeared by 0.1 eV, and their lifetimes, which would smooth peaks and dips, are left out.", "A reflectance is a flat surface's at normal incidence, and the colour is that of its mirror reflection in daylight. They and ε are means over polarisations. The film is free-standing and has that mean ε, and the sunlight is AM1.5G. The sphere is far smaller than the wavelength, and a value for a range is a mean over photon energy.", "The lowest plasmon is taken as the first energy at which ε₁ rises through zero with an ε₂ under 2, or under 5 if that zero is sharp. The strongest peak of energy loss can lie far higher. Over 8 eV ε₁ often grazes zero, so the plasmon can be many eV wide, and another zero could have counted. Its energy hasn't been tested against measurement."], "structure": {"cell": {"a": 3.246, "b": 12.523, "c": 7.176}, "sites": [["Hf", "2a", 0, 0, 0], ["Hf", "4d", 0, 0.2011, 0.4176], ["Ni", "2a", 0, 0, 0.6077], ["Ir", "4e", 0.5, 0.1633, 0.1168], ["Zn", "4e", 0.5, 0.1291, 0.7388], ["Al", "2b", 0.5, 0, 0.3609]], "relaxed_in": "r²SCAN", "starting_structure": "a calculated one from the Open Quantum Materials Database"}, "values": {"unscreened_plasma_energy_of_free_electrons_eV": 3.09, "least_unscreened_plasma_energy_over_polarisations_eV": 2.48, "polarisation_of_plasmon_and_onset": "along a", "lowest_plasmon_eV": 17.97, "interband_onset_eV": null, "reflectance_percent": {"450 nm": 53, "550 nm": 51, "633 nm": 51, "650 nm": 52}, "permittivity_at_633_nm": {"ε1": 2.3, "ε2": 19}, "interband_ε2": {"0.5 eV": 103, "0.75 eV": 63, "1 eV": 30, "1.25 eV": 20, "1.5 eV": 23, "2 eV": 18, "3 eV": 15, "5 eV": 11}, "colour_CIELAB": {"L*": 76, "a*": -1, "b*": -1, "C*": 1}, "sunlight_absorbed_by_an_opaque_piece_percent": 43, "daylight_through_a_10_nm_film_percent": 23, "width_of_hyperbolic_range_eV": 0.0, "absorption_of_a_small_sphere_in_water_um2_per_um3": {"400 to 700 nm": 13, "700 to 1350 nm": 5.6}, "mean_interband_ε2_from_800_to_2500_nm": 44}, "ground_state": {"method": "r²SCAN", "program": "dft", "energy_above_hull_meV_per_atom": 38, "magnetic_order": "none"}, "notes_on_the_results": {"notes": ["The free electrons' plasma energy is 3.09 eV (4.0 along a, 2.6 along b and 2.5 along c). The plasmon is given for light polarised along a, where the crystal conducts best. That polarisation's ε₁ first rises through zero at 1.69 eV, but with an ε₂ of 15 that is too damped to count as a plasmon. The lowest zero that is sharp, or has little loss, is the plasmon at 17.97 eV.", "For light polarised along a, the ε₂ of the transitions between bands is already over 1 at 0.3 eV, the lowest energy that is looked at, so no onset is given. A clear window, in which it stays under 1 just above the plasmon, is looked for only where the plasmon lies under 5 eV.", "At 633 nm, depending on the polarisation, it reflects 46% along a, 50% along b and 55% along c, a contrast of 9 points.", "The absorption of a small sphere of it in water has no strong, clear peak between 0.5 and 5 eV, but rises to 49 μm² per μm³ by 5 eV. The sphere's plasmon needs ε₁ near −3.5 and a small ε₂.", "From 1.12 eV to 1.68 eV, ε₁ is negative for one polarisation and positive for another, and that is the widest of several such stretches. But to count as hyperbolic it has to be larger in size than ε₂ in both, and no such range is 0.05 eV wide. Within that stretch it comes nearest at 1.32 eV, where ε is −11 + 18i along a, 6.6 + 23i along b and 11 + 23i along c."]}, "run_times": {"this_property": ["r²SCAN single point with independent-particle optics (9 atoms, 420 k-points, 210-point k-mesh for the optics, 155 bands, k·p interpolation between the k-points): 2.2 min on 4 vCPUs (AMD EPYC)."]}}